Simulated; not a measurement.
{"formula": "Zn2P3Cl", "space_group": "C2/c", "property": "effective masses", "method": {"name": "r²SCAN without spin–orbit coupling or phonons, as the bare bands' conductivity masses, averaged over each edge's carriers at 300 K", "program": "The DFT code and BoltzTraP2 26.3.1", "known_error": "In our tests against HSE06 with spin–orbit coupling, r²SCAN's mean masses were 8% off for the electrons of 12 semiconductors and 13% off for the holes of nine, which were mostly too light."}, "notes": ["A carrier's mass is the harmonic mean over directions.", "The distance to the next band is the least at one k-point, among the states within 0.1 eV of the edge.", "Coordinates of k are in the reciprocal axes of the conventional cell.", "The remaining notes are on the crystal's structure and ground state.", "The gap in r²SCAN is typically 20 to 30% too narrow, by our tests."], "values": {"electron_mass_mₑ": 0.43, "electron_masses_by_direction_mₑ": {"at 11° from [10−1]": 0.3, "at 12° from [101]": 0.36, "along b": 1.1}, "electron_density_of_states_mass_mₑ": 0.75, "effective_density_of_conduction_states_at_300_K_per_cm3": 1.6e+19, "conduction_bottom_at": "near k = (0, 0.64, 0)", "distance_to_the_next_conduction_band_eV": 0.81, "hole_mass_mₑ": 0.61, "hole_masses_by_direction_mₑ": {"at 3° from c": 0.4, "along b": 0.75, "at 3° from the normal to the bc plane": 0.87}, "hole_density_of_states_mass_mₑ": 0.94, "effective_density_of_valence_states_at_300_K_per_cm3": 2.3e+19, "valence_top_at": "near k = (0.76, 0, −0.23)", "distance_to_the_next_valence_band_eV": 0.39}, "structure": {"cell": {"a": 7.458, "b": 8.679, "c": 7.268, "beta": 99.66}, "sites": [["Zn", "8f", 0.2352, 0.1457, 0.273], ["P", "4e", 0, 0.787, 0.25], ["P", "8f", 0.126, 0.0464, 0.9636], ["Cl", "4e", 0, 0.3424, 0.25]], "relaxed_in": "r²SCAN", "starting_structure": "a calculated one from the Alexandria database"}, "ground_state": {"method": "r²SCAN", "program": "dft", "energy_above_hull_meV_per_atom": 44, "magnetic_order": "none"}, "run_times": {"this_property": ["r²SCAN single point with band energies, 5 runs (12 atoms, 45 k-points): from 5 s (bands at 72 k-points) to 19 s (bands at 284 k-points) on 16 vCPUs, summing to 56 s.", "r²SCAN single point with band energies (12 atoms, 45 k-points, bands at 2 k-points): 8 s on 4 vCPUs (Intel Xeon).", "BoltzTraP2, band interpolation and Boltzmann transport (12 atoms, 3 bands, 576 irreducible k-points): 5 s on 4 vCPUs (Intel Xeon).", "Together these used 16 vCPU-minutes."]}}